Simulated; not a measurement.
{"formula": "CaLa2HfO6", "space_group": "P2_1/c", "property": "refractive index and optical absorption", "method": {"name": "r²SCAN by independent particles, moved to HSE06's gap, without excitons, local fields, phonons or spin–orbit coupling", "program": "dft", "known_error": "In our tests on 54 crystals with direct gaps over 1.2 eV, it missed the refractive index measured below the gap by 3% on average, while Abbe numbers were about a quarter too high, and absorption near the edge was often only half the measured."}, "notes": ["r²SCAN misplaces the f levels of La, so the transitions from or to them are unreliable.", "The onsets share the error of HSE06's gap. In our tests on 19 crystals other than halides to which it gave over 6 eV, HSE06 missed the measured gap, mostly an edge of absorption, by 0.65 eV on average, and was usually too narrow.", "Coordinates of k are in the reciprocal axes of the conventional cell.", "The remaining notes are on the crystal's structure and ground state.", "The gap in r²SCAN is typically 20 to 30% too narrow, by our tests."], "structure": {"cell": {"a": 5.784, "b": 6.003, "c": 10.135, "beta": 124.63}, "sites": [["Ca", "2a", 0, 0, 0], ["La", "4e", 0.2316, 0.0513, 0.7469], ["Hf", "2d", 0.5, 0, 0.5], ["O", "4e", 0.1504, 0.1834, 0.4423], ["O", "4e", 0.25, 0.7121, 0.4301], ["O", "4e", 0.3859, 0.0534, 0.2655]], "relaxed_in": "r²SCAN", "starting_structure": "a calculated one from the Open Quantum Materials Database"}, "values": {"refractive_index_at_long_wavelengths": 1.97, "electronic_permittivity": 3.89, "refractive_index_at_589_nm": 2.0, "refractive_index_at_589_nm_by_polarisation": {"nearly perpendicular to the ab plane": 1.98, "along b": 2.01, "at 10° from a": 2.02}, "birefringence_at_long_wavelengths": 0.044, "birefringence_at_589_nm": 0.047, "abbe_number": 46, "onset_of_direct_absorption_at_1_per_μm_eV": 6.49, "onset_above_band_gap_eV": 0.13, "onset_of_direct_absorption_at_10_per_μm_eV": 6.71, "direct_absorption_at_589_nm_per_μm": 0, "efficiency_of_an_ideal_solar_cell_0.5_μm_thick_by_direct_absorption_percent": 0.0}, "ground_state": {"method": "r²SCAN", "program": "dft", "energy_above_hull_meV_per_atom": 0, "magnetic_order": "none"}, "notes_on_the_results": {"notes": ["Every transition is moved up by 1.41 eV, which makes the least direct gap 6.43 eV, as in HSE06. The band gap in HSE06 is 6.37 eV, and without phonons nothing is absorbed between the two.", "The transition across r²SCAN's least direct gap, at a point near k = (0.23, 0.03, −0.27), is weak: its Kane energy 2|p|²/m is 0.03 eV, as a mean over polarisations. The first transition at that point whose mean Kane energy is 1 eV or more lies 0.52 eV higher.", "Some polarisation reaches 1 per μm at 6.45 eV, and at 6.59 eV all of them do, a spread of 0.14 eV. The first polarisation lies along b and the last at 14° from a, 90° apart.", "Up to 13 eV, the mean ε₂, smoothed, has peaks of 5.0 at 7.4 eV and 6.5 at 9.2 eV."]}, "run_times": {"this_property": ["HSE06 single point with band energies (20 atoms, 24 k-points, bands at 7 k-points): 41 s on 16 vCPUs (AMD EPYC).", "r²SCAN single point with independent-particle optics, 2 runs (20 atoms, 60 k-points): 37 s (1 k-point for the optics, 107 empty bands) and 14 min (130 empty bands) on 4 vCPUs (AMD EPYC).", "Together these used 70 vCPU-minutes."]}}